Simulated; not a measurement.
{"formula": "Rh2PtCu", "space_group": "R3m", "property": "relaxed structure and formation energy", "method": {"name": "r²SCAN", "program": "dft", "known_error": "On alloys and other crystals with few anions or none in our tests, it missed measured formation enthalpies by 0.05 eV per atom and volumes by 1.5% on average. Its competing phases and elements may have used any of our builds. Put on one zero, their energies agreed within 0.13 meV per atom in nine of ten, but about one magnetic run in fifty ended in another state."}, "notes": ["A learned potential took the relaxation's first steps, and DFT finished it. No distortion of lower symmetry was looked for, except any that an order of spins or orbitals brings, so the crystal may be unstable against one.", "The values with spin–orbit coupling rest on a further run, with no atom moved. All the others leave it out.", "The hull is built from a list of measured and predicted phases of these elements, in the same method. Most of those were relaxed by a learned potential and then loosely by DFT, which in a few left the potential's cell as it was.", "In our tests the cohesive energies of 22 transition metals missed by 0.4 eV per atom on average, and a compound carries its elements' errors in proportion.", "The states at the Fermi level are averaged over about 0.1 eV.", "A label such as Rh1 counts that element's sites, in the structure's order.", "The formation energy is relative to fcc Rh, fcc Pt and fcc Cu.", "Our list of phases has no other structure of this formula, so none was compared."], "caution": "Some of these results are doubtful; see the notes after them.", "values": {"formation_energy_eV_per_atom": -0.019, "energy_above_hull_meV_per_atom": 73, "cohesive_energy_eV_per_atom": 5.13, "band_gap_eV": 0.0, "states_at_fermi_level_per_eV_per_atom": 1.25, "unenhanced_sommerfeld_coefficient_mJ_per_K2_per_mol_of_atoms": 2.94, "density_g_per_cm3": 14.08, "volume_Å3_per_atom": 13.7, "magnetic_order": "none", "list_of_orders": [{"order": "parallel spins (0.3 μB on Rh)", "energy_meV_per_magnetic_atom": -2.9}, {"order": "no moments", "energy_meV_per_magnetic_atom": 0}], "formation_energy_with_spin_orbit_eV_per_atom": -0.017, "band_gap_with_spin_orbit_eV": 0.0, "states_at_fermi_level_with_spin_orbit_per_eV_per_atom": 1.22, "dimensions_of_bonding": 3, "is_polar": true, "nearest_neighbours_Å": {"Rh–Cu": 2.61, "Pt–Cu": 2.65, "Rh–Rh": 2.65}, "neighbours": {"Rh1": "3 Cu at 2.61 Å and 9 Rh (3 at 2.65 and 6 at 2.70 Å) [cuboctahedron]", "Rh2": "9 Rh (3 at 2.65 and 6 at 2.70 Å) and 3 Pt at 2.78 Å [cuboctahedron]", "Pt": "3 Cu at 2.65 Å, 6 Pt at 2.70 Å and 3 Rh at 2.78 Å [cuboctahedron]", "Cu": "3 Rh at 2.61 Å, 3 Pt at 2.65 Å and 6 Cu at 2.70 Å [cuboctahedron]"}, "lowest_mixture_of_other_formulas": [{"formula": "PtCu", "space_group": "R-3m", "share_of_atoms": 0.5, "formation_energy_eV_per_atom": -0.184, "structure_is_from": "the Materials Project"}, {"formula": "Rh", "share_of_atoms": 0.5}], "energy_above_that_mixture_meV_per_atom": 73}, "structure": {"cell": {"a": 2.699, "c": 26.046}, "sites": [["Rh", "3a", 0, 0, 0], ["Rh", "3a", 0, 0, 0.2513], ["Pt", "3a", 0, 0, 0.496], ["Cu", "3a", 0, 0, 0.7472]], "relaxed_in": "r²SCAN", "before_relaxation": {"source": "a calculated one from the Alexandria database", "space_group": "R3m", "cell": {"a": 2.736, "c": 26.272}, "sites": [["Rh", "3a", 0, 0, 0], ["Rh", "3a", 0, 0, 0.2515], ["Pt", "3a", 0, 0, 0.4964], ["Cu", "3a", 0, 0, 0.7475]]}}, "notes_on_the_results": {"notes": ["This is the lowest state found from nine collinear starts. The list's distances and energies, per Rh, are from rougher runs with fewer k-points, on the structure relaxed from parallel spins. With the two compared states relaxed and with the full k-points, the lowest of them loses its moments."]}, "run_times": {"relaxation_and_ground_state": ["The learned potential PET-MAD, first guess at the structure, which DFT may not use (4 atoms): 10 s on 4 vCPUs (AMD EPYC).", "r²SCAN single point, 13 runs: from 8 s (4 atoms, 784 k-points, light settings) to 40 s (8 atoms, 361 k-points, spin-polarised, light settings) on 4 vCPUs (Intel Xeon), summing to 3.9 min.", "r²SCAN single point, 3 runs (8 atoms, 392 k-points, spin-polarised, light settings): 16 to 39 s each on 16 vCPUs (Intel Xeon), summing to 72 s.", "r²SCAN relaxation (4 atoms, 784 k-points, 5 steps): 13 s on 4 vCPUs (Intel Xeon).", "r²SCAN relaxation, 5 runs (4 atoms, 4,563 k-points): from 19 s to 52 s (both of those: spin-polarised, 5 steps) on 16 vCPUs, summing to 2.3 min.", "r²SCAN single point (4 atoms, 675 k-points, spin-polarised, light settings): 90 s on 4 vCPUs (Intel Xeon).", "r²SCAN single point with band energies (4 atoms, 1,024 k-points, bands at 338 k-points): 28 s on 4 vCPUs (Intel Xeon).", "r²SCAN single point with density of states (4 atoms, 2,646 k-points): 27 s on 4 vCPUs (Intel Xeon).", "r²SCAN+SOC single point with density of states (4 atoms, 2,646 k-points): 12 s on 16 vCPUs (AMD EPYC).", "Together these used 86 vCPU-minutes."]}}